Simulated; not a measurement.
{"formula": "GaAl3P4", "space_group": "P-43m", "property": "shifts of the vibrations at Γ with pressure", "method": {"name": "harmonic modes at Γ, from force constants by perturbation theory in r²SCAN, in cells with 2% less and more volume, with the shape and atoms relaxed", "program": "Our DFT code, with our own scripts for the modes and their slopes", "known_error": "In our tests on 14 insulators without moments, half of 62 measured slopes, all under 10 cm⁻¹ per GPa, were met within 0.4, and nine in ten within 1.1."}, "notes": ["A Grüneisen parameter is −d ln ν/d ln V, and a slope is that times the frequency over the bulk modulus, both at zero pressure and 0 K.", "In our tests, two codes' Grüneisen parameters differed by up to 0.15 for lines above 170 cm⁻¹, and mostly by up to 0.4 for those from 90 to 150, and none under 90 was compared. For a line near 90 cm⁻¹ that pressure softens fast, they were −5.9 and −4.4.", "Polar modes are taken at their transverse frequencies.", "The remaining notes are on the crystal's structure and ground state.", "The gap in r²SCAN is typically 20 to 30% too narrow, by our tests."], "structure": {"cell": {"a": 5.474}, "sites": [["Ga", "1a", 0, 0, 0], ["Al", "3c", 0, 0.5, 0.5], ["P", "4e", 0.2502, 0.2502, 0.2502]], "relaxed_in": "r²SCAN", "starting_structure": "an ordered model of a disordered alloy, made by putting other elements into a structure from the Materials Project or the Crystallography Open Database and relaxing it with the learned potential PET-OMat"}, "values": {"highest_mode_slope_cm-1_per_GPa": 6.0, "highest_mode_gruneisen_parameter": 1.23, "least_gruneisen_parameter_of_modes_from_50_cm-1": -1.1, "modes": [{"frequency_cm-1": 127, "symmetry": "T2", "allowed_in": "Raman and infrared", "gruneisen_parameter": -1.1, "slope_cm-1_per_GPa": -1.5, "kinetic_energy_and_motion": "Ga 43%, P 32%, Al 26%"}, {"frequency_cm-1": 157, "symmetry": "T1", "allowed_in": "neither Raman nor infrared", "gruneisen_parameter": -1.1, "slope_cm-1_per_GPa": -2.0, "kinetic_energy_and_motion": "Al 54%, P 46%"}, {"frequency_cm-1": 324, "symmetry": "T2", "allowed_in": "Raman and infrared", "gruneisen_parameter": 1.22, "slope_cm-1_per_GPa": 4.4, "kinetic_energy_and_motion": "P 55%, Ga 32%; stretches Ga–P"}, {"frequency_cm-1": 355, "symmetry": "A1", "allowed_in": "Raman", "gruneisen_parameter": 1.19, "slope_cm-1_per_GPa": 4.7, "kinetic_energy_and_motion": "P 100%; stretches Ga–P"}, {"frequency_cm-1": 366, "symmetry": "E", "allowed_in": "Raman", "gruneisen_parameter": 1.07, "slope_cm-1_per_GPa": 4.4, "kinetic_energy_and_motion": "P 100%"}, {"frequency_cm-1": 415, "symmetry": "T1", "allowed_in": "neither Raman nor infrared", "gruneisen_parameter": 1.66, "slope_cm-1_per_GPa": 7.7, "kinetic_energy_and_motion": "P 54%, Al 46%; stretches Al–P"}, {"frequency_cm-1": 417, "symmetry": "T2", "allowed_in": "Raman and infrared", "gruneisen_parameter": 1.26, "slope_cm-1_per_GPa": 5.9, "kinetic_energy_and_motion": "Al 77%, P 23%; stretches Al–P"}, {"frequency_cm-1": 439, "symmetry": "T2", "allowed_in": "Raman and infrared", "gruneisen_parameter": 1.23, "slope_cm-1_per_GPa": 6.0, "kinetic_energy_and_motion": "Al 55%, P 45%; stretches Al–P"}], "bulk_modulus_GPa": 90}, "ground_state": {"method": "r²SCAN", "program": "our DFT code", "energy_above_hull_meV_per_atom": 3, "magnetic_order": "none"}, "repeats": [{"of": "the vibrations' shifts with pressure", "report": ["The three cells' force constants were calculated again, by displacements in VASP with r²SCAN, which gives a Grüneisen parameter of −1.11 at 158 cm⁻¹ and 1.23 at 439 cm⁻¹. The strained cells and the bulk modulus are the first calculation's, and weren't repeated."]}], "notes_on_the_results": {"notes": ["A separate calculation of its harmonic spectrum, by frozen waves, found no imaginary mode at its own wavevectors."]}, "run_times": {"this_property": ["Our DFT code, r²SCAN relaxation in a fixed cell, 3 runs (8 atoms, 256 k-points): from 5 s (1 step) to 8 s (2 steps) on 4 vCPUs (AMD EPYC), summing to 21 s.", "Our DFT code, r²SCAN DFPT Γ-point phonons with their ground state, 3 runs (8 atoms, 5×5×5 k-mesh): 9 to 11 s each on 16 vCPUs (AMD EPYC), summing to 30 s.", "Together these used 9.4 vCPU-minutes."]}}